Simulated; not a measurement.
{"film": "Mo2N", "face": "β-Mo₂N(001)", "precursor": "MoF6", "co_reactants": ["(CH3)3CNH2"], "about": "A calculated cycle of thermal atomic layer deposition (ALD), in growth on one face of the film itself, so it says nothing of nucleation on another material. Its values are calculated, and use a measurement only where they say so. The precursor and the process may never have been tried, and volatility wasn't calculated. * marks an adsorbed species, (g) a gas and (s) a solid. Formulas show which atoms are joined, and no multiple bonds.", "caveat": "In rev-vdW-DF2's tests of this slab with Cl, CO and an adatom, a finer k-mesh than the energies' moved an energy of adsorption by up to 0.03 eV (1.3%), a wider cell (where the site was the same) by 0.01 eV (0.4%), and more held layers by 0.01 eV (0.6%), where the percentages are of those energies' mean size. In rev-vdW-DF2 3.5% of the bulk crystal's phonon modes are imaginary, down to 125i cm⁻¹, so it may distort, though this slab didn't. By that functional's static energies this ending would take up more N wherever the film is stable, so a lone fragment here binds to a face that would probably be partly covered. Vibrations are taken on a rigid slab, so by the reduced mass the stretch of a bond to one of its N, other than H's, can be a quarter or more too low. The film is taken to be this form of the crystal, though it may grow in another, or be amorphous.", "series": ["Thermal ALD on β-Mo₂N(001) with (CH3)3CNH2, in which the metal's precursor changes", "Thermal ALD on β-Mo₂N(001) from MoF6, in which the co-reactant changes", "Thermal ALD from MoF6 and (CH3)3CNH2, in which the film or its face changes"], "conditions": "MoF6 at 10 Pa for 2 s, then (CH3)3CNH2 at 100 Pa for 10 s, each followed by 5 s in vacuum.", "method": {"slab": "The slab was cut from the crystal at rev-vdW-DF2's lattice (a = 4.244, c = 7.987 Å), and is 10.3 Å thick, with its lowest 67% of atoms held and Mo and N outermost. In rev-vdW-DF2 it had the lowest surface energy of 12 endings with the film's own formula, of 8 low-index faces that aren't polar, each in its smallest cell.", "dft": "Plane-wave PAW DFT in our DFT code. Each adsorbed fragment and each step was calculated alone on a slab about 11 to 14 Å wide. Learned potentials proposed poses and paths, and rev-vdW-DF2 gave the structures and the adsorbates' harmonic vibrations. r²SCAN+rVV10, optB88-vdW and RPBE are single points on those. optB88-vdW is close kin to rev-vdW-DF2, so their agreement shows little. RPBE has no dispersion, and can leave a molecule unbound on those structures, which acts as a false barrier to its landing, so its kinetics means little for bulky precursors.", "network": "The steps were listed by rule: the loss of each ligand, the scissions of small fragments, chosen transfers of H and of ligands, and the ways to volatile products. A step outside that list may be faster. A metal complex or silane that any of our cycles doses is taken only in the pose in which it lands, even where a step makes it on the face. Some have a form that is lower by 0.2 to about 2 eV, so such a step can be far too slow. A larger ligand breaks down only by the one or two routes that a rough search with the learned potential PET-MAD found easiest, and takes H in one order. That choice matters: for one Ru precursor, adding other cycles' carbon fragments cut the growth 7 to 600 times, and the precursor's own deposition thousands of times. On a nitride the metal can also take one NH3, or a fragment of it, which may have fewer H as ligands leave. It keeps that while its other ligands leave in one assumed order. The metal and its N then join a nitride as at a kink, bare or with one adsorbed O, or in the further run with one halogen, and nitrides can grow in every run. No N bridges two adsorbed metal atoms, and the slab's own N can be bonded to, but leaves only by way of the solid. An amine or a hydrazine gives the metal N only by breaking on the face. For crowding, species with only N, H and the metal count as a co-reactant's, whichever reactant brought their N.", "rates": "Harmonic transition-state theory, on the adsorbates' own modes less a saddle's lowest, with those under 50 cm⁻¹ raised to that, and ideal gases with their full entropy. There's no tunnelling, and equivalent paths count once. Diffusion and a molecule's landing in its adsorbed state are assumed to have no barrier. An atom joins or leaves a solid, with no barrier, as a bare adatom. On a flat face a lone one usually lies well above the solid, so the last ligand may leave more easily at a real step or island. A metal atom can also do so with one of the face's O, as at a kink, and in a further run with one halogen. Either can give etching, which may or may not be real. Where DFT's layers of a compound film's own elements, or of Al or Zn, gather into islands, atoms also pass straight between those and the solids, which can speed etching as well as growth, though a step's values are a lone adatom's. Other atoms first have to leave theirs.", "simulation": "Our own mean-field rate equations, with 15 sites a nm² and nothing fitted to measurements, ran from the clean face for up to 100 cycles. Residues can go on building up for thousands, so even a growth that isn't marked as still changing may later fall, or stop. By-products never return, one with a metal, Si or B but no C or H leaves no faster than its vapour pressure in that functional allows (where it isn't also a reactant, and the calculated solids and 100 Pa of O2 can make it up; RPBE's is often many powers of ten above the others', and can give false etching), and the face keeps its structure. In a cycle, residues stay on top and block the face, and a solid that their chemical potentials favour is only noted. The precursor was also run by itself, on the steps that all its cycles on this face share, and once more with its metal's carbides, nitrides, oxides and phosphides free to grow and one atomic layer of the film within reach. Any carbon of its own can also become graphite, with no barrier, in a third such run, and in no other. In those three its own O, and its N except on a nitride, are crowded as its other fragments are. No other solid has a surface of its own, so the model can miss the growth of an oxide that ends a real window. The cycles ended sooner only where they repeated exactly, or were very slow to integrate. Any others are marked as still changing if their deposit varied by over 5% plus 0.005 atoms a nm² in the last 30, unless they swing. A swing's mean can depend on the time steps. The metal and each calculated compound of the film's two elements can grow, with no barrier to nucleation or to mixing, though a bare metal atom reaches a compound only through its pure solid, and one atomic layer of the earlier film can react in each cycle, or in the whole of a reactant's run by itself. Many windows rest on that depth. Bare foreign adatoms that are under 1e-20 a site name no solid, unless the face also holds islands of them, or bare carbon chains.", "crowding": "A fragment's binding weakens as in DFT's layers of it, or of one with the same two or more atoms other than H, and steeply beyond the densest, which a small cell can make too sharp for a large ligand. Any other, and NH3, is raised by the layer's spreading pressure times its van der Waals footprint, and if it's volatile by at most its binding. Any attraction in DFT's layers is left out, unless single atoms gather into islands. A gas with a calculated vapour pressure counts as volatile above 1e-4 Pa, a sharp switch that can itself start or stop the growth. Only this cycle's own layers lend their curves, so another cycle on this face may crowd the same fragment differently. A molecule that may lie on top of the layer takes almost no room, so one that evaporates slowly can pile up past a layer. A metal complex's saddle is raised as its reactants are, and any other by the mean of its two sides. There are no hydrogen bonds between unlike species, so NH3 and H2O are hindered too much. In 5678 of our rev-vdW-DF2 calculations of a fragment or a saddle in a layer of another, made after this rule was chosen, the mean rise was 0.52 eV, and 0.80 eV by this rule, whose mean error was 0.50 eV (77% of the rises' mean size). 40% of those layers were of O, CO, Cl or F, and 75% on pure metals. A full layer can jam, since a step's products need their whole size in it, which can give a false lack of growth. Growth can be very sensitive to those sizes: making one residue 7% smaller cut one cycle's a hundredfold, and giving fragments that differ only in H their own sizes, in place of one, moved some onsets by over 200 K, in several functionals alike. The model also assumes that H crowds only H, that bare metal atoms crowd only each other, that a co-reactant's own O, N, halogen, Si, B, Al or Zn species crowd only each other (but for O beside a halide or oxide precursor), and that all the rest crowd each other. In DFT's layers those groups do crowd each other. The assumption stands in for a real layer's defects and for reactions on top of it, so the groups' amounts can add up to more than a real face holds. One further run has a single group. Where a layer was calculated in two cells, and its lone fragment binds more strongly in the wider one than in the narrower, that gain is left out, as is any smaller repulsion."}, "checks_against_measurements": ["This model missed our pass mark against published processes (70% of each outcome right, and temperatures within 50 K, better than guessing their median and 75% in order). So did an earlier version, whose cases guided its changes. It ran at its own doses, on flat faces, and is fitted to no case, but wasn't built blind to any. Growth counted, self-limited or not, at any temperature that the paper tried, unless one foreign solid stayed favoured. The figures are rev-vdW-DF2's. Its new cases are too few for a pass. Of 6 processes that grew the metal, it grew it in 3, but all of those are just old cases with one more dose. In 6 that grew an oxide or a nitride, it grew no metal, but nothing else either. For 7 precursors, its temperatures of decomposition were a mean 219 K from the published ones (42% of the absolute temperature; +162 K with its sign), or 120 K (23%; +40 K) if their carbon can become graphite, against 85 K for guessing their median. Many of the published ones are only upper bounds, and one is disputed. On the old cases, which are no test of the changes, it grew the metal in 19 of the 24 that did (RPBE in 4, and rev-vdW-DF2 in 2 if every adsorbate crowds every other), and wrongly in 3 of the 11 that didn't. It was off by 78 K (16%; +58 K) in 18 lowest reported temperatures of growth, against 47 K for guessing, and by 267 K (50%; +255 K) in 8 of decomposition, or 126 K (24%; +37 K) with graphite, against 86 K. Temperatures outside 50 to 650 °C count as those ends, and without graphite 9 of the 15 precursors didn't decompose below 650 °C. Most of the processes that grew the metal burn the ligands of Ru, Rh or Ir, and none confirms the model's growth from a chloride, or of a silicide or an aluminide.", "The model also missed our pass mark on published processes for Co, Cu, Ni, Pt, W and four nitrides, with no silicide or aluminide among them. They were listed beforehand, but the model was then changed after runs on closely related cycles, and a few weren't calculated. In rev-vdW-DF2 it grew the metal in 13 of 15 that did (7 if every adsorbate crowds every other, and 4 in RPBE), though two of those were only a Cu precursor's own decomposition. The count stayed at 13 until more of nitrogen's steps were added, which made it 14, but that came after these results had been seen, so the gain is no test. It grew the metal in just 2 of 12 more that had been set aside as poorer tests. It grew a conducting nitride in 2 of 10 that did, and only from 450 °C. Of 28 that gave an oxide, another nitride or nothing, it wrongly grew the conductor in 11 (4 with that crowding), and nothing in 14. With O₂ or O₃ as the only co-reactant, all 12 processes of Co, Cu, Ni and W really gave oxides, but it gave the metal in 7. It was off by a mean 122 K (23% of the absolute temperature; +89 K with its sign) in 11 lowest reported temperatures of growth, most of all on the nitrides, against 79 K for guessing their median. In 11 temperatures of decomposition, many only bounds and none on Cu or Ni, it was off by 264 K (51%; +264 K), or 135 K (26%; +84 K) with graphite, against 66 K. Those figures count as 650 °C the 2 that didn't grow below that, and the 7 that didn't decompose (1 with graphite).", "Against the tabulated enthalpies of 26 whole reactions of 12 precursors (halides, carbonyls and RuO₄), for each molecule of precursor, the mean absolute error was 1.57 eV (47% of the mean size) in rev-vdW-DF2, 1.59 (47%) in r²SCAN+rVV10, 1.94 (57%) in optB88-vdW and 1.76 (52%) in RPBE. Every one was too far uphill in every method, so the methods' spread doesn't show this error. VASP repeated three of them in all but RPBE, and was a further 0.05 to 0.36 eV uphill (2% to 13% of the error). In rev-vdW-DF2, 93 differences between them of over 0.3 eV (5.1 on average) were 15% off, and 95% had the right sign. So rev-vdW-DF2 missed our pass mark (0.5 eV and 15%). For 3 that burn two precursors' ligands, the mean absolute error was 5.53 eV (8.9% of the mean size) in rev-vdW-DF2, 4.46 (7.1%) in r²SCAN+rVV10, 5.67 (9.1%) in optB88-vdW and 4.88 (7.8%) in RPBE. So rev-vdW-DF2 missed our pass mark (the same).", "Against 15 barriers of small molecules on Ru, Rh, Ir and NiAl, derived from measurements (three are those of functionals that match molecular beams, one of them RPBE), the mean absolute error was 0.41 eV (46% of the mean size) in rev-vdW-DF2, 0.50 (55%) in r²SCAN+rVV10, 0.35 (39%) in optB88-vdW and 0.16 (18%) in RPBE. On average rev-vdW-DF2 put the 7 from the gas 0.56 eV (77%) too low, the 5 splittings on the surface 0.29 eV (31%) too low and the 3 recombinations 0.28 eV (22%) too high. In rev-vdW-DF2, 29 differences between them of over 0.2 eV (0.87 on average) were 58% off, and 86% had the right sign. So rev-vdW-DF2 missed our pass mark (0.2 eV and 25%, with differences under 50% off and 85% right in sign). RPBE met it. Trends between faces are barely tested. No measured case had a halogen, a precursor or a large ligand, or was on Mo or a silicide.", "Against 9 binding energies of H, O and small molecules on Ru, Rh and Ir, derived from measurements, the mean absolute error was 0.33 eV (29% of the mean size) in rev-vdW-DF2, 0.49 (43%) in r²SCAN+rVV10, 0.33 (29%) in optB88-vdW and 0.29 (25%) in RPBE. In rev-vdW-DF2, all of them were too strong. RPBE's error is mostly that of NH₃ and two alkanes, which it binds too weakly or not at all. In rev-vdW-DF2, 7 differences between them of over 0.2 eV (0.61 on average) were 25% off, and 100% had the right sign. So rev-vdW-DF2 missed our pass mark (0.2 eV and 25%, with differences under 50% off and 85% right in sign). Trends between faces are barely tested. No measured case had a halogen, a precursor or a large ligand, or was on Mo or a compound."], "this_network": {"fragments": 124, "steps": {"with a saddle": 227, "with no saddle on their lowest proposed path": 5, "with an estimated top": 10, "dropped, since a fragment of theirs falls apart by itself": 2, "left out for want of a value": 1}, "layers": 13, "left_out": ["Mo(NH)F5* + H* → Mo(NH)F4* + HF*"]}, "how_steps_are_given": "Each functional's list is the reaction energy and the barrier (electronic, in eV), and log10 of the rate constant per second at 200, 300 and 400 °C. All are for the bare face, and count from reactants that lie apart, so crowding changes them. A rate is the constant times each reactant's coverage, and a landing's is for one site at its dose's pressure. The bonds and the prefactor are rev-vdW-DF2's, and the prefactor goes with the electronic barrier at 300 °C. The lists of fastest steps rank only scissions, chosen transfers and desorption, and not additions or most other reverse steps, which may be faster.", "cycle": {"simulation": "rev-vdW-DF2's at 400 °C", "outcome": "no growth of Mo2N, with solid MoF3 favoured", "route": "A closed route for one unit of film, which doesn't run at any useful rate. It's pieced together from the commonest steps in any of that simulation's cycles, with a preference for taking up a co-reactant and for ordinary by-products.", "net": {"reaction": "2 MoF6(g) + 4 (CH3)3CNH2(g) → Mo2N(s) + 4 CH3C(CH2)CH3(g) + 3/2 N2(g) + 12 HF(g)", "electronic energy, and free energy at 200, 300 and 400 °C with each gas at 1 bar, in eV": {"rev-vdW-DF2": [7.88, -1.08, -2.76, -4.45], "r²SCAN+rVV10": [9.03, 0.08, -1.61, -3.3], "optB88-vdW": [8.39, -0.57, -2.25, -3.94], "RPBE": [6.45, -2.5, -4.18, -5.87]}, "agreement": "The functionals agree on the sign at 300 °C, where they differ by up to 2.57 eV, or 95% of its mean size."}, "doses": [{"dose": "MoF6", "sum": "2 MoF6(g) + N* → Mo2N(s) + 12 F*", "steps": [{"step": "MoF6(g) → MoF6*", "times": "2", "rev-vdW-DF2": [-3.83, 0.0, 3.7, 3.7, 3.7], "r²SCAN+rVV10": [-5.04, 0.0, 3.7, 3.7, 3.7], "optB88-vdW": [-4.06, 0.0, 3.7, 3.7, 3.7], "RPBE": [-2.58, 0.0, 3.7, 3.7, 3.7]}, {"step": "MoF6* → MoF5* + F*", "times": "2", "rev-vdW-DF2": [-2.26, 0.13, 10.9, 11.1, 11.3], "r²SCAN+rVV10": [-2.28, 0.36, 8.5, 9.1, 9.6], "optB88-vdW": [-2.19, 0.18, 10.3, 10.6, 10.9], "RPBE": [-2.12, 0.43, 7.7, 8.5, 9.0], "bonds_at_the_saddle": "Mo–F 2.68 Å", "log10_prefactor": 12.3}, {"step": "MoF5* → MoF4* + F*", "times": "2", "rev-vdW-DF2": [-0.33, 0.94, 3.6, 5.3, 6.5], "r²SCAN+rVV10": [-0.32, 1.04, 2.5, 4.4, 5.7], "optB88-vdW": [-0.36, 0.9, 4.0, 5.6, 6.8], "RPBE": [-0.28, 0.85, 4.5, 6.1, 7.2], "bonds_at_the_saddle": "Mo–F 3.03 Å", "log10_prefactor": 13.6}, {"step": "MoF4* → MoF3* + F*", "times": "2", "rev-vdW-DF2": [0.27, 0.81, 4.6, 6.1, 7.2], "r²SCAN+rVV10": [0.55, 1.11, 1.4, 3.4, 4.9], "optB88-vdW": [0.32, 0.85, 4.2, 5.7, 6.9], "RPBE": [0.11, 0.72, 5.5, 6.8, 7.8], "bonds_at_the_saddle": "Mo–F 3.35 Å", "log10_prefactor": 13.2}, {"step": "MoF3* → MoF2* + F*", "times": "2", "rev-vdW-DF2": [0.01, 0.5, 7.5, 8.4, 9.1], "r²SCAN+rVV10": [0.06, 0.56, 6.8, 7.9, 8.6], "optB88-vdW": [-0.08, 0.4, 8.6, 9.3, 9.8], "RPBE": [0.0, 0.54, 7.0, 8.0, 8.7], "bonds_at_the_saddle": "Mo–F 3.60 Å", "log10_prefactor": 12.8}, {"step": "MoF2* → MoF* + F*", "times": "2", "rev-vdW-DF2": [0.26, 0.69, 6.5, 7.8, 8.7], "r²SCAN+rVV10": [0.34, 0.76, 5.7, 7.1, 8.1], "optB88-vdW": [0.31, 0.74, 6.0, 7.3, 8.3], "RPBE": [0.02, 0.51, 8.4, 9.4, 10.0], "bonds_at_the_saddle": "Mo–F 2.72 Å", "log10_prefactor": 13.8}, {"step": "MoF* → Mo* + F*", "times": "2", "rev-vdW-DF2": [0.73, 1.07, 1.1, 3.1, 4.5], "r²SCAN+rVV10": [0.77, 1.08, 1.0, 3.0, 4.4], "optB88-vdW": [0.68, 1.04, 1.4, 3.4, 4.7], "RPBE": [0.84, 1.29, -1.3, 1.1, 2.8], "bonds_at_the_saddle": "Mo–F 3.32 Å", "log10_prefactor": 12.5}, {"step": "Mo* → Mo(s)", "times": "2", "reaction_energy_eV": {"rev-vdW-DF2": -2.04, "r²SCAN+rVV10": -2.27, "optB88-vdW": -1.96, "RPBE": -2.14}}, {"step": "2 Mo(s) + N* → Mo2N(s)", "reaction_energy_eV": {"rev-vdW-DF2": 0.17, "r²SCAN+rVV10": 0.2, "optB88-vdW": 0.15, "RPBE": 0.36}}]}, {"dose": "(CH3)3CNH2", "sum": "4 (CH3)3CNH2(g) + 12 F* → 4 CH3C(CH2)CH3(g) + 3/2 N2(g) + 12 HF(g) + N*", "steps": [{"step": "(CH3)3CNH2(g) → (CH3)3CNH2*", "times": "4", "rev-vdW-DF2": [-1.59, 0.0, 5.0, 4.9, 4.9], "r²SCAN+rVV10": [-1.75, 0.0, 5.0, 4.9, 4.9], "optB88-vdW": [-1.67, 0.0, 5.0, 4.9, 4.9], "RPBE": [-0.46, 0.0, 4.8, 4.2, 3.8]}, {"step": "(CH3)3CNH2* → CH3C(CH3)CH3* + NH2*", "times": "4", "rev-vdW-DF2": [-0.3, 1.31, 0.9, 3.0, 4.5], "r²SCAN+rVV10": [-0.43, 1.38, 0.1, 2.4, 4.0], "optB88-vdW": [-0.32, 1.3, 1.0, 3.1, 4.6], "RPBE": [0.04, 1.45, -0.7, 1.7, 3.4], "bonds_at_the_saddle": "C–N 2.39 Å", "log10_prefactor": 14.5}, {"step": "CH3C(CH3)CH3* → CH3C(CH2)CH3* + H*", "times": "4", "rev-vdW-DF2": [-0.38, 0.36, 10.5, 11.0, 11.3], "r²SCAN+rVV10": [-0.35, 0.42, 9.8, 10.4, 10.9], "optB88-vdW": [-0.28, 0.46, 9.4, 10.1, 10.6], "RPBE": [-0.13, 0.59, 8.0, 9.0, 9.6], "bonds_at_the_saddle": "C–H 1.55 Å", "log10_prefactor": 14.1}, {"step": "CH3C(CH2)CH3* → CH3C(CH2)CH3(g)", "times": "4", "rev-vdW-DF2": [1.43, 1.43, 2.5, 5.1, 6.9], "r²SCAN+rVV10": [1.68, 1.68, -0.2, 2.9, 5.0], "optB88-vdW": [1.44, 1.44, 2.4, 5.0, 6.8], "RPBE": [0.12, 0.12, 13.0, 13.1, 13.1], "log10_prefactor": 17.7}, {"step": "F* + H* → HF*", "times": "4", "rev-vdW-DF2": [1.42, 1.48, -2.5, 0.4, 2.3], "r²SCAN+rVV10": [1.52, 1.58, -3.5, -0.4, 1.6], "optB88-vdW": [1.44, 1.52, -2.7, 0.2, 2.1], "RPBE": [1.35, 1.49, -2.3, 0.4, 2.3], "bonds_at_the_saddle": "F–H 1.16 Å", "log10_prefactor": 13.5}, {"step": "2 NH2* → NH3* + NH*", "times": "4", "rev-vdW-DF2": [-0.03, 0.71, 6.8, 7.9, 8.6], "r²SCAN+rVV10": [0.11, 0.73, 6.6, 7.7, 8.5], "optB88-vdW": [-0.01, 0.72, 6.6, 7.8, 8.5], "RPBE": [-0.04, 0.65, 7.3, 8.3, 9.0], "bonds_at_the_saddle": "N–H 1.39 Å, N–H 1.22 Å", "log10_prefactor": 14.1}, {"step": "NH3* + F* → NH2* + HF*", "times": "8", "rev-vdW-DF2": [1.17, 1.25, -0.7, 1.6, 3.1], "r²SCAN+rVV10": [1.26, 1.29, -1.1, 1.2, 2.8], "optB88-vdW": [1.24, 1.3, -1.2, 1.1, 2.7], "RPBE": [1.29, 1.39, -2.2, 0.3, 2.1], "bonds_at_the_saddle": "N–H 2.29 Å, H–F 0.96 Å", "log10_prefactor": 12.6}, {"step": "NH2* + NH* → NH3* + N*", "times": "4", "rev-vdW-DF2": [0.19, 1.03, 3.3, 5.0, 6.2], "r²SCAN+rVV10": [0.21, 1.01, 3.5, 5.2, 6.4], "optB88-vdW": [0.2, 1.07, 2.9, 4.7, 6.0], "RPBE": [0.06, 0.94, 4.3, 5.8, 6.9], "bonds_at_the_saddle": "N–H 1.20 Å, N–H 1.45 Å", "log10_prefactor": 14.1}, {"step": "HF* → HF(g)", "times": "12", "rev-vdW-DF2": [0.49, 0.49, 9.5, 10.4, 11.0], "r²SCAN+rVV10": [0.6, 0.6, 8.4, 9.5, 10.2], "optB88-vdW": [0.5, 0.5, 9.5, 10.4, 10.9], "RPBE": [0.15, 0.15, 13.0, 13.1, 13.1], "log10_prefactor": 14.7}, {"step": "2 N* → N2*", "times": "3/2", "rev-vdW-DF2": [1.16, 2.63, -15.4, -10.5, -7.1], "r²SCAN+rVV10": [1.11, 2.58, -14.9, -10.0, -6.7], "optB88-vdW": [1.17, 2.56, -14.7, -9.9, -6.6], "RPBE": [1.05, 2.5, -14.0, -9.3, -6.1], "bonds_at_the_saddle": "N–N 2.15 Å", "log10_prefactor": 12.6}, {"step": "N2* → N2(g)", "times": "3/2", "rev-vdW-DF2": [1.45, 1.45, 1.8, 4.4, 6.2], "r²SCAN+rVV10": [1.52, 1.52, 1.1, 3.8, 5.7], "optB88-vdW": [1.38, 1.38, 2.6, 5.0, 6.8], "RPBE": [0.55, 0.55, 11.4, 12.3, 12.9], "log10_prefactor": 17.1}]}]}, "competing_reactions": {"fastest_steps_of_each_reactant_and_ligand": {"MoF6*": [{"step": "MoF6* → MoF5* + F*", "values": "as above"}, {"step": "MoF6* + H* → MoF5* + HF*", "rev-vdW-DF2": [-0.84, 1.02, -1.6, 0.5, 2.0], "r²SCAN+rVV10": [-0.76, 1.42, -5.9, -3.0, -1.0], "optB88-vdW": [-0.75, 1.04, -1.9, 0.3, 1.8], "RPBE": [-0.77, 1.28, -4.5, -1.9, 0.0], "bonds_at_the_saddle": "Mo–F 1.97 Å, F–H 1.58 Å", "log10_prefactor": 9.4}, {"step": "MoF6* → MoF6(g)", "rev-vdW-DF2": [3.83, 3.83, -23.6, -16.6, -11.8], "r²SCAN+rVV10": [5.04, 5.04, -36.4, -27.2, -20.8], "optB88-vdW": [4.06, 4.06, -26.0, -18.6, -13.4], "RPBE": [2.58, 2.58, -10.2, -5.6, -2.4], "log10_prefactor": 17.1}], "(CH3)3CNH2*": [{"step": "(CH3)3CNH2* → CH3C(CH2)(CH3)NH2* + H*", "rev-vdW-DF2": [-0.2, 0.65, 6.7, 7.6, 8.3], "r²SCAN+rVV10": [-0.24, 0.68, 6.3, 7.3, 8.0], "optB88-vdW": [-0.12, 0.73, 5.8, 6.9, 7.7], "RPBE": [0.09, 0.89, 4.0, 5.5, 6.5], "bonds_at_the_saddle": "C–H 1.53 Å", "log10_prefactor": 13.3}, {"step": "(CH3)3CNH2* → (CH3)3CNH2(g)", "rev-vdW-DF2": [1.59, 1.59, 1.1, 3.9, 5.8], "r²SCAN+rVV10": [1.75, 1.75, -0.5, 2.5, 4.7], "optB88-vdW": [1.67, 1.67, 0.2, 3.2, 5.2], "RPBE": [0.46, 0.46, 13.0, 13.1, 13.1], "log10_prefactor": 17.9}, {"step": "(CH3)3CNH2* → CH3C(CH3)CH3* + NH2*", "values": "as above"}]}, "the_precursor_alone": {"about": "One dose and purge of the precursor on the clean face at 400 °C, in rev-vdW-DF2's simulation.", "gases_given_off_less_taken_up_per_nm2": {"MoF6(g)": -11, "MoF5(g)": 11}, "left_on_each_nm2": {"F*": 11, "N*": 5.0}, "doubt": "For its gases to leave at 400 °C, the model's crowding has to weaken their binding: MoF5's by at least 2.6 eV. On a real face they may stay, or react in another way.", "one_of_its_routes": "MoF6(g) → MoF5(g) + F*", "steps": [{"step": "MoF6(g) → MoF6*", "values": "as above"}, {"step": "MoF6* → MoF5* + F*", "values": "as above"}, {"step": "MoF5* → MoF5(g)", "rev-vdW-DF2": [5.48, 5.48, -37.7, -27.7, -20.7], "r²SCAN+rVV10": [6.39, 6.39, -47.5, -35.8, -27.6], "optB88-vdW": [5.56, 5.56, -38.6, -28.5, -21.4], "RPBE": [3.96, 3.96, -21.5, -14.4, -9.4], "log10_prefactor": 20.4}]}, "by_thermodynamics": {"about": "Each reactant's most favourable overall reaction by itself or with the film, whatever its rate, among the calculated solids and this network's gases, by rev-vdW-DF2's free energy at 300 °C.", "MoF6": "none", "(CH3)3CNH2": {"reaction": "9 Mo2N(s) + (CH3)3CNH2(g) → 4 Mo2C(s) + 10 MoN(s) + 11/2 H2(g)", "electronic energy, and free energy at 200, 300 and 400 °C with each gas at 1 bar, in eV": {"rev-vdW-DF2": [-1.06, -4.14, -4.53, -4.91], "r²SCAN+rVV10": [-0.79, -3.88, -4.26, -4.65], "optB88-vdW": [-1.09, -4.17, -4.56, -4.95], "RPBE": [0.55, -2.53, -2.92, -3.31]}, "agreement": "The functionals agree on the sign at 300 °C, where they differ by up to 1.64 eV, or 40% of its mean size."}}, "decomposition_in_the_gas": {"method": "Single points in Gaussian bases in our DFT code, on PBE0-D3(BJ) structures, for the single steps that a search with the learned potential OrbMol-v2 found likeliest. Saddles have transition-state theory's rates, and bonds that break without one a ceiling, from rejoining at every collision. The rates are for 10 Pa of the vapour in 100 Pa of N2, and are forward ones alone, so less is lost where the products rejoin. Surfaces, chains and routes of several steps aren't counted, and can be far faster. Against 5 measured rates of silanes' and aluminium alkyls' eliminations at high pressure, the rates were off by a mean factor of 18.1 in ωB97M-V, 19.8 in PBE0-D3(BJ) and 86.0 in r²SCAN-D4. As free-energy barriers, in ωB97M-V, 8 differences between them of over 0.2 eV (0.68 on average) were 29% off, and 100% had the right sign. So ωB97M-V missed our pass mark (tenfold, with differences under 50% off and 85% right in sign). No transition metal's rate was checked, nor the slowing at low pressure. These rates aren't in the simulation.", "MoF6": {"fastest_at_400_°C": "MoF6 → MoF5 + F", "log10 of a ceiling on the calculated channels' forward rate per second at 200, 300 and 400 °C": {"ωB97M-V": [-19.4, -12.8, -8.2], "PBE0-D3(BJ)": [-20.0, -13.2, -8.6], "r²SCAN-D4": [-26.0, -18.2, -12.8], "ωB97M(2)": [-21.4, -14.5, -9.6], "CCSD(T)": [-19.9, -13.2, -8.6]}}, "(CH3)3CNH2": {"fastest_at_400_°C": "(CH3)3CNH2 → CH3C(CH3)NH2 + CH3", "log10 of a ceiling on the calculated channels' forward rate per second at 200, 300 and 400 °C": {"ωB97M-V": [-17.9, -11.6, -7.0], "PBE0-D3(BJ)": [-16.1, -9.9, -5.6], "r²SCAN-D4": [-13.8, -7.9, -3.9], "ωB97M(2)": [-18.6, -12.3, -7.6], "CCSD(T)": [-18.3, -11.8, -7.1]}}}}, "simulated_growth": {"about": "Simulated every 25 °C. Growth is the metal's atoms a nm² in the last cycle, and counts from 0.15. It's unlimited, as in chemical vapour deposition, if it's over 30 or if a dose of the precursor by itself still deposits over a quarter as much after 200 to 1,900 s of it, on the shared steps, which lack any traps or routes that this cycle's add. That deposit may then still be changing, by tenfold or more. What one reactant deposits otherwise is named at about that share, and etching is a net loss of the metal. Such rates assume an endless supply of gas. Self-limited growth needn't be saturated, since the cycle may clear the residues that stop a reactant by itself. A window is where growth is self-limited, the metal's share of the deposit is within 9 at.% of the film's, the precursor doesn't go on depositing with its residues, and no foreign solid is named. One is named only if it's favoured at the end of every dose (in unlimited growth, of the precursor's), among the elements and the incomplete set of compounds, nearly all binary, that were calculated. The face also has to hold over one atom a nm² of each of its foreign elements, even if only in whole ligands, so a solid may be favoured within a window too. Of several, the one that gains most for each of its atoms is named, though another may be more stable. All four functionals put every checked deposition from a halide, a carbonyl or RuO4 too far uphill, by about half of its enthalpy's mean size, so a lack of growth, or etching, may be false even where they agree.", "doubt": "On a nitride the model has only some of the states through which a real cycle may run, and the metal has to lose its halogens and organic ligands before it joins the film. That can decide the outcome, so a lack of growth may be false.", "rev-vdW-DF2": {"outcomes": {"50 to 400 °C": "no growth of Mo2N, with solid MoF3 favoured", "425 to 650 °C": "no growth of Mo2N"}, "°C": [100, 150, 200, 250, 300, 350, 400], "Mo in a cycle": [0, 0, 0, 0, 0, 0, 0], "N in a cycle": [0, 0, 0, 0, 0, 0, 0], "Mo from the precursor alone": [0, 0, 0, 0, 0, 0, 0], "where_the_film_loses_almost_only_N,_which_can't_last": "550 °C", "at_400_°C_where_the_cycles_give_no_growth": {"left_on_each_nm2": {"F*": 13, "N*": 5.6}}}, "r²SCAN+rVV10": {"outcomes": {"50 to 400 °C": "no growth of Mo2N, with solid MoF3 favoured", "425 to 650 °C": "no growth of Mo2N"}, "°C": [100, 150, 200, 250, 300, 350, 400], "Mo in a cycle": [0, 0, 0, 0, 0, 0, 0], "N in a cycle": [0, 0, 0, 0, 0, 0, 0], "Mo from the precursor alone": [0, 0, 0, 0, 0, 0, 0], "still_changing_in_the_last_cycle": "575 °C", "where_the_film_loses_almost_only_N,_which_can't_last": "550 °C", "at_400_°C_where_the_cycles_give_no_growth": {"left_on_each_nm2": {"F*": 18, "N*": 5.6}}}, "optB88-vdW": {"outcomes": {"50 to 400 °C": "no growth of Mo2N, with solid MoF3 favoured", "425 to 650 °C": "no growth of Mo2N"}, "°C": [100, 150, 200, 250, 300, 350, 400], "Mo in a cycle": [0, 0, 0, 0, 0, 0, 0], "N in a cycle": [0, 0, 0, 0, 0, 0, 0], "Mo from the precursor alone": [0, 0, 0, 0, 0, 0, 0], "still_changing_in_the_last_cycle": "550 °C", "where_the_film_loses_almost_only_N,_which_can't_last": "525 °C", "at_400_°C_where_the_cycles_give_no_growth": {"left_on_each_nm2": {"F*": 13, "N*": 5.6}}}, "RPBE": {"outcomes": {"50 to 400 °C": "no growth of Mo2N, with solid MoF3 favoured", "425 to 650 °C": "no growth of Mo2N"}, "°C": [100, 150, 200, 250, 300, 350, 400], "Mo in a cycle": [0, 0, 0, 0, 0, 0, 0], "N in a cycle": [0, 0, 0, 0, 0, 0, 0], "Mo from the precursor alone": [0, 0, 0, 0, 0, 0, 0], "still_changing_in_the_last_cycle": "450 °C", "where_the_film_loses_almost_only_N,_which_can't_last": "425 °C", "at_400_°C_where_the_cycles_give_no_growth": {"left_on_each_nm2": {"F*": 11, "N*": 5.7}}}, "rev-vdW-DF2, if every adsorbate crowds every other": {"50 to 400 °C": "no growth of Mo2N, with solid MoF3 favoured", "425 to 650 °C": "no growth of Mo2N"}, "rev-vdW-DF2, if a metal atom can join or leave the film with one halogen, as at a kink": {"50 to 400 °C": "no growth of Mo2N, with solid MoF3 favoured", "425 to 575 °C": "no growth of Mo2N", "600 to 650 °C": "etching, with solid C favoured"}}, "one_simulated_cycle": {"about": "Cycle 100 of rev-vdW-DF2's simulation at 400 °C, on each nm². Only the largest amounts are given.", "doses": [{"dose": "MoF6", "gases_given_off_less_taken_up": {}, "left_after_its_purge": {"F*": 13, "N*": 5.6}, "change_in_solids": {}}, {"dose": "(CH3)3CNH2", "gases_given_off_less_taken_up": {}, "left_after_its_purge": {"F*": 13, "N*": 5.6}, "change_in_solids": {}}]}, "simulated_window_up_to_400_°C": {"rev-vdW-DF2": "none", "r²SCAN+rVV10": "none", "optB88-vdW": "none", "RPBE": "none", "agreement": "No functional has one.", "rev-vdW-DF2, if every adsorbate crowds every other": "none", "rev-vdW-DF2, if the steps whose tops weren't found have no barrier": "none", "rev-vdW-DF2, if a metal atom can join or leave the film with one halogen, as at a kink": "none"}}